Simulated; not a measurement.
{"formula": "Al17O21N3", "space_group": "P1", "property": "surface energy and band edges", "of": {"face": "(1 -1 1)", "terminations": ["O, with half a plane of Al at 0.43 Å, 2 O (out of 3 O) at 0.72 Å, O at 0.86 Å, Al at 0.97 Å, Al at 1.07 Å, Al at 1.24 Å, O3N at 1.46 Å, 3 Al at 1.78 Å and 4 O at 2.11 Å beneath it as cut", "O (out of 3 O), with half a plane of Al at 0.30 Å, 3 O at 0.53 Å and Al at 0.78 Å beneath it as cut"]}, "method": {"name": "r²SCAN on a slab", "program": "dft"}, "notes": ["The cut isn't flat, but goes round some atoms.", "The cut breaks 18.3 Al–O (1.82 to 2.00 Å) and 1.1 Al–N (1.89 Å) bonds per nm², for the two new faces together.", "The slab's two sides differ, so its energy and stress are their means, and any pair of numbers is in the order of the terminations.", "The slab is bare and stoichiometric. A learned potential (PET-OMat) chose its cut.", "The remaining notes are on the crystal's structure and ground state.", "The gap in r²SCAN is typically 20 to 30% too narrow, by our tests."], "caution": "Some of these results are doubtful; see the notes after them.", "values": {"mean_surface_energy_J_per_m2": null, "ionisation_energy_eV": null, "electron_affinity_eV": null}, "structure": {"cell": {"a": 5.656, "b": 7.923, "c": 9.643, "alpha": 66.24, "beta": 73, "gamma": 89.6}, "sites": [["Al", "1a", 0, 0, 0], ["Al", "1a", 0.0035, 0.9971, 0.5058], ["Al", "1a", 0.0824, 0.7012, 0.8335], ["Al", "1a", 0.1705, 0.1707, 0.6706], ["Al", "1a", 0.1809, 0.6571, 0.1637], ["Al", "1a", 0.2632, 0.6252, 0.5082], ["Al", "1a", 0.3358, 0.3366, 0.8489], ["Al", "1a", 0.3517, 0.3309, 0.3306], ["Al", "1a", 0.419, 0.0327, 0.1677], ["Al", "1a", 0.5026, 0.9963, 0.5072], ["Al", "1a", 0.5951, 0.9652, 0.8413], ["Al", "1a", 0.6521, 0.6619, 0.6833], ["Al", "1a", 0.6692, 0.6589, 0.1627], ["Al", "1a", 0.744, 0.3687, 0.505], ["Al", "1a", 0.8243, 0.3295, 0.8465], ["Al", "1a", 0.8287, 0.8228, 0.3447], ["Al", "1a", 0.9233, 0.294, 0.1779], ["O", "1a", 0.0096, 0.2475, 0.0021], ["O", "1a", 0.0145, 0.2391, 0.5029], ["O", "1a", 0.1456, 0.904, 0.1723], ["O", "1a", 0.1682, 0.4164, 0.1891], ["O", "1a", 0.1678, 0.4046, 0.6833], ["O", "1a", 0.1694, 0.9242, 0.6612], ["O", "1a", 0.3206, 0.089, 0.843], ["O", "1a", 0.3272, 0.0814, 0.3427], ["O", "1a", 0.338, 0.5754, 0.8327], ["O", "1a", 0.3429, 0.5828, 0.3256], ["O", "1a", 0.4944, 0.7577, 0.0202], ["O", "1a", 0.504, 0.2407, 0.9958], ["O", "1a", 0.6619, 0.4175, 0.6837], ["O", "1a", 0.6679, 0.4205, 0.1813], ["O", "1a", 0.6804, 0.9111, 0.6662], ["O", "1a", 0.6897, 0.9046, 0.1726], ["O", "1a", 0.8415, 0.0676, 0.3468], ["O", "1a", 0.8399, 0.5764, 0.8219], ["O", "1a", 0.8477, 0.5951, 0.326], ["O", "1a", 0.9982, 0.7589, 0.5003], ["O", "1a", 1.0001, 0.7455, 0.0138], ["N", "1a", 0.4823, 0.2355, 0.5063], ["N", "1a", 0.5239, 0.7585, 0.506], ["N", "1a", 0.8615, 0.0944, 0.8359]], "relaxed_in": "r²SCAN", "starting_structure": "a calculated one from the Materials Project", "slab": {"atoms": 205, "thickness_A": 20.1, "surface_cell": {"a": 9.65, "b": 9.77, "gamma": 98.8}}}, "ground_state": {"method": "r²SCAN", "program": "dft", "energy_above_hull_meV_per_atom": 52, "magnetic_order": "none"}, "notes_on_the_results": {"notes": ["As cut, the slab has an electric field inside, from a polar cut or from charge that passes between its sides, and it wasn't relaxed. Another termination of this face needn't have one. Such a field tilts a slab's levels, and makes its energy depend on its thickness. So its figures are unreliable, and none is given as a value."], "on_the_method": {"known_error": "None applies, since it gives no value."}}, "run_times": {"this_property": ["The learned potential PET-OMat, first guess at the structure, which DFT may not use (41 atoms): 11 s on 4 vCPUs (Intel Xeon).", "The learned potential PET-OMat, screening and relaxations of candidate slabs, 7 runs: from 1.8 min (at most 128 atoms, 1 face) to 11 min (at most 128 atoms, 12 faces) on 16 vCPUs, summing to 32 min.", "r²SCAN single point, 23 runs: from 13 s (41 atoms, 36 k-points) to 4.5 min (123 atoms, 42 k-points, cell with vacuum) on 16 vCPUs (AMD EPYC), summing to 36 min.", "r²SCAN relaxation in a fixed cell, 2 runs (6 k-points, cell with vacuum, 6 steps): 35 s (82 atoms) and 49 s (123 atoms) on 16 vCPUs (AMD EPYC).", "r²SCAN single point with band energies, 2 runs: 8 s (41 atoms, 36 k-points, bands at 1 k-point) and 91 s (123 atoms, 9 k-points, bands at 17 k-points, cell with vacuum) on 16 vCPUs (AMD EPYC).", "r²SCAN single point with band energies (41 atoms, 16 k-points, bands at 1 k-point): 17 s on 4 vCPUs (AMD EPYC).", "HSE06 single point with band energies (41 atoms, 16 k-points, bands at 2 k-points): 29 s on 16 vCPUs (AMD EPYC).", "HSE06 single point (82 atoms, 4 k-points, cell with vacuum): 70 s on 16 vCPUs (AMD EPYC).", "Together these used 19 vCPU-hours.", "These runs were for 6 cuts of its faces together."]}}